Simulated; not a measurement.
{"formula": "C2H6N4NaO4P", "space_group": "C2/c", "property": "electric field gradients and quadrupole couplings", "method": {"name": "r²SCAN+rVV10", "program": "dft", "known_error": "In our tests on 74 crystals, 83 quadrupole couplings of various elements lay typically 10% from the measured ones, and within 25% four times in five, though small ones can be far off."}, "notes": ["The gradients are for atoms at rest. Vzz is the tensor's principal value of largest size. A coupling is the size of eQVzz/h, for the isotope's tabulated quadrupole moment Q (Stone, IAEA, INDC(NDS)-0833, 2021). A site's number counts its element's sites in the structure's order.", "Our tests had no ²H, and no ¹⁴N in a molecule. Where water or a CH₃, NH₃ or NH₄ group turns, a measured coupling is an average, and can be far smaller.", "The remaining notes are on the crystal's structure and ground state.", "The gap in r²SCAN+rVV10 is typically 20 to 30% too narrow, by our tests."], "caution": "Some of these results are doubtful; see the notes after them.", "values": {"sites": {"Na": {"Vzz_1e21_V_per_m2": -0.84, "asymmetry": 0.56, "Vzz_axis": "at 16° to its shortest bond (to O)", "isotope": "23Na", "quadrupole_coupling_size_MHz": 2.1, "highest_NQR_line_MHz": 1.1}, "C": {"Vzz_1e21_V_per_m2": 2.92, "asymmetry": 0.27}, "P": {"Vzz_1e21_V_per_m2": -6.67, "asymmetry": 0.4}, "O1": {"Vzz_1e21_V_per_m2": 7.33, "asymmetry": 0.25, "isotope": "17O", "quadrupole_coupling_size_MHz": 4.53, "highest_NQR_line_MHz": 1.34}, "O2": {"Vzz_1e21_V_per_m2": -12.8, "asymmetry": 0.85, "isotope": "17O", "quadrupole_coupling_size_MHz": 7.92, "highest_NQR_line_MHz": 2.15}, "N1": {"Vzz_1e21_V_per_m2": -7.41, "asymmetry": 0.32, "isotope": "14N", "quadrupole_coupling_size_MHz": 3.66, "highest_NQR_line_MHz": 3.04}, "N2": {"Vzz_1e21_V_per_m2": -8.0, "asymmetry": 0.3, "isotope": "14N", "quadrupole_coupling_size_MHz": 3.95, "highest_NQR_line_MHz": 3.26}, "H1": {"Vzz_1e21_V_per_m2": 3.35, "asymmetry": 0.17, "isotope": "2H", "quadrupole_coupling_size_MHz": 0.231, "highest_NQR_line_MHz": 0.183}, "H2": {"Vzz_1e21_V_per_m2": 3.35, "asymmetry": 0.17, "isotope": "2H", "quadrupole_coupling_size_MHz": 0.231, "highest_NQR_line_MHz": 0.183}, "H3": {"Vzz_1e21_V_per_m2": 3.49, "asymmetry": 0.19, "isotope": "2H", "quadrupole_coupling_size_MHz": 0.241, "highest_NQR_line_MHz": 0.192}}}, "structure": {"cell": {"a": 8.87, "b": 11.625, "c": 6.766, "beta": 103.74}, "sites": [["Na", "4a", 0, 0, 0], ["C", "8f", 0.2068, 0.403, 0.1336], ["P", "4e", 0, 0.2545, 0.25], ["O", "8f", 0.0204, 0.1937, 0.4485], ["O", "8f", 0.1949, 0.0183, 0.816], ["N", "8f", 0.1457, 0.3758, 0.9388], ["N", "8f", 0.1562, 0.3427, 0.2796], ["H", "8f", 0.0852, 0.3012, 0.9098], ["H", "8f", 0.1931, 0.4138, 0.8329], ["H", "8f", 0.2187, 0.3598, 0.4227]], "relaxed_in": "r²SCAN+rVV10", "starting_structure": "a calculated one from the Materials Project"}, "ground_state": {"method": "r²SCAN+rVV10", "program": "dft", "energy_above_hull_meV_per_atom": 38, "magnetic_order": "none"}, "notes_on_the_results": {"notes": ["Where the asymmetry is near 1, Vzz's sign and axis say little."]}, "run_times": {"this_property": ["r²SCAN+rVV10 single point with electric field gradients (36 atoms, 135 k-points): 15 s on 16 vCPUs (AMD EPYC)."]}}